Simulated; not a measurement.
{"formula": "Tl4PbI6", "space_group": "Pbam", "property": "infrared spectrum", "method": {"name": "r²SCAN+rVV10, from the harmonic vibrations at Γ and the Born charges, with the response to a field in r²SCAN", "program": "dft", "known_error": "In our tests of r²SCAN on 200 measured infrared and Raman lines of 41 crystals, half of the frequencies were within 1.6% and nine in ten within 7%, soft ones worst, but no intensity was compared with a measurement."}, "notes": ["By symmetry, the optical modes are 10Ag + 10B1g + 5B2g + 5B3g, seen in Raman spectra alone; 5B1u + 11B2u + 11B3u, seen in infrared spectra alone; and 6Au, seen in neither.", "Only a few kinds of bond are examined in naming a mode's motion, so it may also stretch others.", "The lines are at their harmonic, transverse frequencies. Stability away from Γ wasn't calculated. Intensities are areas, averaged over directions and for a mole of the formula as it's written. A relative one has the largest as 100, and is null where symmetry forbids the line. Brackets give the direction of the field that is absorbed. Only the main shares of the kinetic energy are given.", "The values leave out spin–orbit coupling.", "The remaining notes are on the crystal's structure and ground state.", "Without spin–orbit coupling, the gap in r²SCAN+rVV10 of a halide of Tl or Pb is typically about 10% too narrow.", "With spin–orbit coupling a gap in r²SCAN+rVV10 is usually too narrow, so it needn't be nearer the real one than the gap without."], "caution": "Some of these results are doubtful; see the notes after them.", "structure": {"cell": {"a": 9.849, "b": 18.967, "c": 4.578}, "sites": [["Tl", "4g", 0.1032, 0.4199, 0], ["Tl", "4g", 0.2021, 0.7046, 0], ["Pb", "2b", 0, 0, 0.5], ["I", "4g", 0.061, 0.8836, 0], ["I", "4h", 0.0959, 0.2855, 0.5], ["I", "4h", 0.1939, 0.5547, 0.5]], "relaxed_in": "r²SCAN+rVV10", "starting_structure": "a measured one from the Crystallography Open Database"}, "values": {"infrared_active_lines": 27, "strongest_line_cm-1": 52, "its_intensity_km_per_mol": 187, "total_intensity_km_per_mol": 1047, "highest_polar_longitudinal_frequency_cm-1": 113, "lines": [{"frequency_cm-1": 16, "symmetry": "B2u (∥ b)", "relative_intensity": 0, "raman_active": false, "kinetic_energy": "I 43%, Tl 36%, Pb 20%"}, {"frequency_cm-1": 17, "symmetry": "Ag", "relative_intensity": null, "raman_active": true, "kinetic_energy": "Tl 78%, I 22%"}, {"frequency_cm-1": 20, "symmetry": "Au", "relative_intensity": null, "raman_active": false, "kinetic_energy": "Pb 46%, I 41%"}, {"frequency_cm-1": 21, "symmetry": "B3u (∥ a)", "relative_intensity": 3, "raman_active": false, "kinetic_energy": "Tl 73%, I 24%"}, {"frequency_cm-1": 22, "symmetry": "B2g", "relative_intensity": null, "raman_active": true, "kinetic_energy": "Tl 86%"}, {"frequency_cm-1": 24, "symmetry": "B1u (∥ c)", "relative_intensity": 0, "raman_active": false, "kinetic_energy": "Pb 43%, I 30%, Tl 27%"}, {"frequency_cm-1": 24, "symmetry": "B3g", "relative_intensity": null, "raman_active": true, "kinetic_energy": "Tl 90%"}, {"frequency_cm-1": 25, "symmetry": "B1g", "relative_intensity": null, "raman_active": true, "kinetic_energy": "Tl 83%, I 17%"}, {"frequency_cm-1": 26, "symmetry": "B2u (∥ b)", "relative_intensity": 0, "raman_active": false, "kinetic_energy": "Tl 78%"}, {"frequency_cm-1": 26, "symmetry": "Au", "relative_intensity": null, "raman_active": false, "kinetic_energy": "Tl 78%, I 16%"}, {"frequency_cm-1": 28, "symmetry": "Ag", "relative_intensity": null, "raman_active": true, "kinetic_energy": "Tl 72%, I 28%"}, {"frequency_cm-1": 29, "symmetry": "Au", "relative_intensity": null, "raman_active": false, "kinetic_energy": "Tl 84%"}, {"frequency_cm-1": 29, "symmetry": "B3u (∥ a)", "relative_intensity": 0, "raman_active": false, "kinetic_energy": "Tl 74%, I 22%"}, {"frequency_cm-1": 30, "symmetry": "B2g", "relative_intensity": null, "raman_active": true, "kinetic_energy": "Tl 97%"}, {"frequency_cm-1": 31, "symmetry": "B1u (∥ c)", "relative_intensity": 1, "raman_active": false, "kinetic_energy": "Tl 95%"}, {"frequency_cm-1": 31, "symmetry": "B3u (∥ a)", "relative_intensity": 0, "raman_active": false, "kinetic_energy": "I 48%, Pb 42%"}, {"frequency_cm-1": 32, "symmetry": "B3g", "relative_intensity": null, "raman_active": true, "kinetic_energy": "Tl 100%"}, {"frequency_cm-1": 34, "symmetry": "Ag", "relative_intensity": null, "raman_active": true, "kinetic_energy": "Tl 68%, I 32%"}, {"frequency_cm-1": 34, "symmetry": "B2u (∥ b)", "relative_intensity": 29, "raman_active": false, "kinetic_energy": "I 47%, Tl 40%"}, {"frequency_cm-1": 34, "symmetry": "B1g", "relative_intensity": null, "raman_active": true, "kinetic_energy": "Tl 57%, I 43%"}, {"frequency_cm-1": 35, "symmetry": "B3u (∥ a)", "relative_intensity": 0, "raman_active": false, "kinetic_energy": "Tl 52%, I 33%, Pb 15%"}, {"frequency_cm-1": 37, "symmetry": "B1g", "relative_intensity": null, "raman_active": true, "kinetic_energy": "Tl 75%, I 25%"}, {"frequency_cm-1": 42, "symmetry": "B1g", "relative_intensity": null, "raman_active": true, "kinetic_energy": "I 55%, Tl 45%"}, {"frequency_cm-1": 44, "symmetry": "B2u (∥ b)", "relative_intensity": 2, "raman_active": false, "kinetic_energy": "Tl 61%, I 29%"}, {"frequency_cm-1": 45, "symmetry": "Ag", "relative_intensity": null, "raman_active": true, "kinetic_energy": "Tl 50%, I 50%"}, {"frequency_cm-1": 47, "symmetry": "B3u (∥ a)", "relative_intensity": 74, "raman_active": false, "kinetic_energy": "Tl 50%, I 45%"}, {"frequency_cm-1": 50, "symmetry": "B2u (∥ b)", "relative_intensity": 6, "raman_active": false, "kinetic_energy": "I 63%, Tl 21%, Pb 16%"}, {"frequency_cm-1": 51, "symmetry": "Ag", "relative_intensity": null, "raman_active": true, "kinetic_energy": "I 60%, Tl 40%"}, {"frequency_cm-1": 51, "symmetry": "B3u (∥ a)", "relative_intensity": 9, "raman_active": false, "kinetic_energy": "I 72%, Tl 20%"}, {"frequency_cm-1": 52, "symmetry": "B1u (∥ c)", "relative_intensity": 100, "raman_active": false, "kinetic_energy": "I 70%, Tl 27%"}, {"frequency_cm-1": 53, "symmetry": "B2u (∥ b)", "relative_intensity": 54, "raman_active": false, "kinetic_energy": "I 74%, Tl 25%"}, {"frequency_cm-1": 53, "symmetry": "Au", "relative_intensity": null, "raman_active": false, "kinetic_energy": "I 80%, Tl 19%"}, {"frequency_cm-1": 54, "symmetry": "B3g", "relative_intensity": null, "raman_active": true, "kinetic_energy": "I 95%"}, {"frequency_cm-1": 55, "symmetry": "B2g", "relative_intensity": null, "raman_active": true, "kinetic_energy": "I 97%"}, {"frequency_cm-1": 60, "symmetry": "B1u (∥ c)", "relative_intensity": 93, "raman_active": false, "kinetic_energy": "I 78%, Pb 18%"}, {"frequency_cm-1": 60, "symmetry": "B1g", "relative_intensity": null, "raman_active": true, "kinetic_energy": "I 78%, Tl 22%"}, {"frequency_cm-1": 61, "symmetry": "B2g", "relative_intensity": null, "raman_active": true, "kinetic_energy": "I 86%"}, {"frequency_cm-1": 62, "symmetry": "Ag", "relative_intensity": null, "raman_active": true, "kinetic_energy": "I 71%, Tl 29%"}, {"frequency_cm-1": 63, "symmetry": "B2u (∥ b)", "relative_intensity": 4, "raman_active": false, "kinetic_energy": "I 47%, Tl 44%"}, {"frequency_cm-1": 63, "symmetry": "B3u (∥ a)", "relative_intensity": 46, "raman_active": false, "kinetic_energy": "I 64%, Tl 21%, Pb 16%"}, {"frequency_cm-1": 64, "symmetry": "B3u (∥ a)", "relative_intensity": 0, "raman_active": false, "kinetic_energy": "I 79%, Tl 19%"}, {"frequency_cm-1": 65, "symmetry": "B2u (∥ b)", "relative_intensity": 8, "raman_active": false, "kinetic_energy": "I 63%, Tl 33%"}, {"frequency_cm-1": 65, "symmetry": "Au", "relative_intensity": null, "raman_active": false, "kinetic_energy": "I 62%, Pb 37%", "motion": "stretches Pb–I"}, {"frequency_cm-1": 66, "symmetry": "B1g", "relative_intensity": null, "raman_active": true, "kinetic_energy": "Tl 67%, I 33%"}, {"frequency_cm-1": 67, "symmetry": "Ag", "relative_intensity": null, "raman_active": true, "kinetic_energy": "I 69%, Tl 31%"}, {"frequency_cm-1": 68, "symmetry": "B3g", "relative_intensity": null, "raman_active": true, "kinetic_energy": "I 95%"}, {"frequency_cm-1": 68, "symmetry": "B1u (∥ c)", "relative_intensity": 4, "raman_active": false, "kinetic_energy": "I 74%, Pb 24%", "motion": "stretches Pb–I"}, {"frequency_cm-1": 69, "symmetry": "Au", "relative_intensity": null, "raman_active": false, "kinetic_energy": "I 89%"}, {"frequency_cm-1": 72, "symmetry": "B1g", "relative_intensity": null, "raman_active": true, "kinetic_energy": "I 78%, Tl 22%"}, {"frequency_cm-1": 75, "symmetry": "B2u (∥ b)", "relative_intensity": 33, "raman_active": false, "kinetic_energy": "I 72%, Pb 23%"}, {"frequency_cm-1": 76, "symmetry": "B3u (∥ a)", "relative_intensity": 9, "raman_active": false, "kinetic_energy": "I 73%, Tl 22%"}, {"frequency_cm-1": 76, "symmetry": "B3g", "relative_intensity": null, "raman_active": true, "kinetic_energy": "I 100%", "motion": "stretches Pb–I"}, {"frequency_cm-1": 76, "symmetry": "B2g", "relative_intensity": null, "raman_active": true, "kinetic_energy": "I 100%", "motion": "stretches Pb–I"}, {"frequency_cm-1": 77, "symmetry": "Ag", "relative_intensity": null, "raman_active": true, "kinetic_energy": "I 72%, Tl 28%"}, {"frequency_cm-1": 85, "symmetry": "B1g", "relative_intensity": null, "raman_active": true, "kinetic_energy": "I 89%"}, {"frequency_cm-1": 89, "symmetry": "B3u (∥ a)", "relative_intensity": 48, "raman_active": false, "kinetic_energy": "I 47%, Pb 46%", "motion": "stretches Pb–I"}, {"frequency_cm-1": 89, "symmetry": "Ag", "relative_intensity": null, "raman_active": true, "kinetic_energy": "I 97%"}, {"frequency_cm-1": 92, "symmetry": "B2u (∥ b)", "relative_intensity": 0, "raman_active": false, "kinetic_energy": "I 62%, Pb 30%", "motion": "stretches Pb–I"}, {"frequency_cm-1": 93, "symmetry": "B1g", "relative_intensity": null, "raman_active": true, "kinetic_energy": "I 83%, Tl 17%"}, {"frequency_cm-1": 97, "symmetry": "Ag", "relative_intensity": null, "raman_active": true, "kinetic_energy": "I 100%", "motion": "stretches Pb–I"}, {"frequency_cm-1": 98, "symmetry": "B1g", "relative_intensity": null, "raman_active": true, "kinetic_energy": "I 99%", "motion": "stretches Pb–I"}, {"frequency_cm-1": 101, "symmetry": "B2u (∥ b)", "relative_intensity": 33, "raman_active": false, "kinetic_energy": "Pb 49%, I 48%", "motion": "stretches Pb–I"}, {"frequency_cm-1": 112, "symmetry": "B3u (∥ a)", "relative_intensity": 0, "raman_active": false, "kinetic_energy": "I 51%, Pb 43%", "motion": "stretches Pb–I"}]}, "ground_state": {"method": "r²SCAN+rVV10", "program": "dft", "energy_above_hull_meV_per_atom": 0, "magnetic_order": "none"}, "notes_on_the_results": {"notes": ["The second strongest line, at 60 cm⁻¹, is 93% as strong as the strongest, so a small error could make them change places.", "The Born charges, as means over directions and each element's atoms, are 2.15 for Tl, 3.56 for Pb and −2.03 for I. A line's dipole needn't follow from the mean Born charges, since their principal values run from −2.73 to −1.35 for I.", "The lowest vibration at Γ, at 16 cm⁻¹, is too near zero to tell whether the crystal would distort.", "The remaining notes are on the crystal's structure and ground state.", "The ground state's band edges weren't searched for again with spin–orbit coupling, so its gap with that may be too wide."]}, "run_times": {"this_property": ["r²SCAN+rVV10 finite-difference Γ-point phonons with their ground state (22 atoms, 16 k-points): 8.5 min on 16 vCPUs (Intel Xeon).", "r²SCAN DFPT permittivity and Born charges with their ground state (22 atoms, 16 k-points, further k-points of its own for the field's response): 2.5 min on 16 vCPUs (Intel Xeon).", "Together these used 2.9 vCPU-hours."]}}